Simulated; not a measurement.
{"formula": "TaNb3Ga2", "space_group": "Cmmm", "property": "electric field gradients and quadrupole couplings", "method": {"name": "r²SCAN", "program": "dft", "known_error": "In our tests on 74 crystals, 83 quadrupole couplings of various elements lay typically 10% from the measured ones, and within 25% four times in five, though small ones can be far off."}, "notes": ["The gradients are for atoms at rest. Vzz is the tensor's principal value of largest size. A coupling is the size of eQVzz/h, for the isotope's tabulated quadrupole moment Q (Stone, IAEA, INDC(NDS)-0833, 2021). A site's number counts its element's sites in the structure's order.", "Spin–orbit coupling is left out, which can move the gradients at and beside Ta. In our tests it moved some heavy elements' by next to nothing, and Bi's in Bi₂Se₃ by over half."], "caution": "Some of these results are doubtful; see the notes after them.", "values": {"sites": {"Ta": {"Vzz_1e21_V_per_m2": 7.91, "asymmetry": 0.7, "isotope": "181Ta", "quadrupole_coupling_size_MHz": 606, "highest_NQR_line_MHz": 123}, "Nb1": {"Vzz_1e21_V_per_m2": -5.07, "asymmetry": 0.17, "isotope": "93Nb", "quadrupole_coupling_size_MHz": 39.3, "highest_NQR_line_MHz": 6.53}, "Nb2": {"Vzz_1e21_V_per_m2": -8.2, "asymmetry": 0.71, "isotope": "93Nb", "quadrupole_coupling_size_MHz": 63.4, "highest_NQR_line_MHz": 10.1}, "Ga": {"Vzz_1e21_V_per_m2": -1.82, "asymmetry": 0.09, "Vzz_axis": "along c", "isotope": "69Ga", "quadrupole_coupling_size_MHz": 7.53, "highest_NQR_line_MHz": 3.77}}}, "structure": {"cell": {"a": 4.262, "b": 13.089, "c": 3.637}, "sites": [["Ta", "2a", 0, 0, 0], ["Nb", "2c", 0.5, 0, 0.5], ["Nb", "4j", 0, 0.1746, 0.5], ["Ga", "4i", 0, 0.3424, 0]], "relaxed_in": "r²SCAN", "starting_structure": "a calculated one from the Alexandria database"}, "ground_state": {"method": "r²SCAN", "program": "dft", "energy_above_hull_meV_per_atom": 95, "magnetic_order": "none"}, "notes_on_the_results": {"notes": ["By Löwdin's projections, Ga's p orbital along the axis of Vzz holds 0.83 electrons, and the two across it 0.82 each on average. These counts move charge from anions to cations, so they compare only between sites with like neighbours, and to about 0.03 electron. In our tests an imbalance of under 0.2 electron followed the gradient poorly.", "At Ta, Nb1 and Nb2, a coarser mesh of k-points may change the gradient by up to a quarter, or by 0.04 × 10²¹ V/m² where it is small."]}, "run_times": {"this_property": ["r²SCAN single point with electric field gradients (6 atoms, 3,840 k-points): 21 s on 16 vCPUs (Intel Xeon).", "r²SCAN single point with electric field gradients (6 atoms, 1,800 k-points): 22 s on 4 vCPUs (AMD EPYC).", "r²SCAN single point (6 atoms, 864 k-points): 14 s on 4 vCPUs (AMD EPYC).", "Together these used 8.0 vCPU-minutes."]}}